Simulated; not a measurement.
{"formula": "Ba3Ga10GeO20", "space_group": "C2/m", "property": "refractive index and optical absorption", "method": {"name": "r²SCAN by independent particles, moved to HSE06's gap, without excitons, local fields, phonons or spin–orbit coupling", "program": "dft", "known_error": "In our tests on 54 crystals with direct gaps over 1.2 eV, it missed the refractive index measured below the gap by 3% on average, while Abbe numbers were about a quarter too high, and absorption near the edge was often only half the measured."}, "notes": ["The remaining notes are on the crystal's structure and ground state.", "The gap in r²SCAN is typically 20 to 30% too narrow, by our tests."], "values": {"refractive_index_at_long_wavelengths": 1.8, "electronic_permittivity": 3.23, "refractive_index_at_589_nm": 1.82, "refractive_index_at_589_nm_by_polarisation": {"at 15° from a": 1.81, "along b": 1.82, "at 33° from c": 1.83}, "birefringence_at_long_wavelengths": 0.021, "birefringence_at_589_nm": 0.022, "abbe_number": 45, "onset_of_direct_absorption_at_1_per_μm_eV": 4.88, "onset_above_band_gap_eV": 0.17, "onset_of_direct_absorption_at_10_per_μm_eV": 5.7, "direct_absorption_at_589_nm_per_μm": 0, "efficiency_of_an_ideal_solar_cell_0.5_μm_thick_by_direct_absorption_percent": 0.0}, "structure": {"cell": {"a": 15.949, "b": 11.693, "c": 5.088, "beta": 107.54}, "sites": [["Ba", "2a", 0, 0, 0], ["Ba", "4i", 0.281, 0, 0.2581], ["Ga", "4h", 0, 0.367, 0.5], ["Ga", "8j", 0.1371, 0.289, 0.1662], ["Ga", "8j", 0.1458, 0.1382, 0.6607], ["Ge", "2b", 0, 0.5, 0], ["O", "4i", 0.098, 0, 0.5259], ["O", "4i", 0.4375, 0, 0.625], ["O", "8j", 0.0696, 0.3851, 0.8954], ["O", "8j", 0.0843, 0.2567, 0.4394], ["O", "8j", 0.1408, 0.1473, 0.0165], ["O", "8j", 0.2388, 0.3653, 0.3264]], "relaxed_in": "r²SCAN", "starting_structure": "a guess, made by putting other elements into another crystal's structure, and relaxing or resizing it with learned potentials"}, "ground_state": {"method": "r²SCAN", "program": "dft", "energy_above_hull_meV_per_atom": 0, "magnetic_order": "none"}, "notes_on_the_results": {"notes": ["Every transition is moved up by 1.12 eV, which makes the least direct gap 4.77 eV, as in HSE06. The band gap in HSE06 is 4.71 eV, and without phonons nothing is absorbed between the two.", "The transition across r²SCAN's least direct gap, at Γ, is allowed: its Kane energy 2|p|²/m is 1.02 eV, as a mean over polarisations.", "Some polarisation reaches 1 per μm at 4.80 eV, and at 4.93 eV all of them do, a spread of 0.13 eV. The first polarisation lies along b and the last at 29° from c, 90° apart.", "The onsets share the error of HSE06's gap. In our tests on crystals other than halides to which it gave 4 to 6 eV, HSE06 missed 14 measured band gaps by 0.4 eV on average, nearly always too narrow, and 28 edges of absorption by as much, either way."]}, "run_times": {"this_property": ["HSE06 single point with band energies (34 atoms, 12 k-points, bands at 3 k-points): 26 s on 16 vCPUs (AMD EPYC).", "r²SCAN single point with independent-particle optics (34 atoms, 40 k-points, 20-point k-mesh for the optics, 261 bands, k·p interpolation between the k-points): 37 s on 16 vCPUs (AMD EPYC).", "r²SCAN single point with independent-particle optics (34 atoms, 40 k-points, 1 k-point for the optics, 73 empty bands): 24 s on 16 vCPUs (AMD EPYC).", "Together these used 23 vCPU-minutes."]}}